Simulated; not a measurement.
{"series": "XPS shifts: single H atoms in oxygen vacancies in amorphous In–Ga–Zn oxides with In:Ga = 3:1", "what_changes": "Zn's share of the cations, and the rate of cooling where the members' names differ in it", "about": "These values are gathered from the members' own records, and the series may have further members that aren't given here. A pair of members is compared in the methods that have both. The methods disagree on it if two put it in opposite orders, each by more than any stated margin, and it's otherwise too close to tell if one is within that margin. Signs are counted likewise. A percentage is null where the mean size is within the margin. Agreement between methods doesn't show that they're right.", "quantities": [{"quantity": "the mean over a film of the Ga 2p shift of a metal with a share of the trapped electrons at charge −1 (with two electrons trapped on metals), with the hole, in eV", "methods_and_checks": ["Plane-wave PAW DFT in VASP 6.6.1, with the potentials In_d, Ga_d_GW, Zn, O and H, at 450 eV, in a periodic amorphous cell of about 72 metal atoms, made self-consistent at the one k-point (¼, ¼, ¼). Each run begins with a rough one in PBEsol, which in a charged cell gives a BRMIX warning, as it starts from neutral atoms. Every run is a single point at a structure that r²SCAN relaxed in our DFT code, in a cell that a learned potential had quenched. A defect's structure is a minimum from a search about one site. It needn't be the lowest there, nor its charge the stable one. The cell has one defect for about 100 O, and a uniform background cancels any charge. Its O are matched to the perfect film's by the least movement, which also names any vacant site, and a distance from the defect is from the nearest of that site and its H. r²SCAN and LAK are meta-GGAs, and HSE06 is a screened hybrid. A shift is a core electron's binding energy, as XPS sees it, less its element's mean in the perfect cell. An initial-state shift has no hole, and is that of the depth of r²SCAN's 1s level, for the metals too. A shift with the hole comes from the cost in total energy of taking an electron from one atom's O 1s, In 3d, Ga 2p or Zn 2p shell and out of the cell, while the valence electrons relax, without spin, and the atoms and the other core electrons are held. That cost less the 1s level's depth is set against its mean over eight O, or two atoms of that metal, drawn at random from the perfect cell, and the difference is added to the initial-state shift. A defect's cell is aligned with the perfect one on the levels of the half of the atoms that lie furthest from the defect. The atoms described are any hydroxyl's O, the nearest metal to any H on metal and, where electrons are trapped, the nearby metal or pair of metals whose spheres gain most s electrons in r²SCAN. Beside an H, those must also match the metals that hold the electrons in our DFT code. If that leaves no O or no metal, the most changed one is added, which is that within 4 Å whose 1s level the defect moves most, up or down. In, Ga and Zn count as bonded to O within 2.65, 2.35 and 2.5 Å, and to H within 2.45, 2.2 and 2.25, and H to O within 1.3. An initial-state shift can have the wrong sign beside a defect: in our first 450 or so defects, r²SCAN's hole added 0.4 to 1.0 eV at a hydroxyl, and took 0.3 to 1.0 eV from a metal with trapped electrons, 0.2 ± 0.1 from a hydride's metal and 0.1 ± 0.2 from an O beside a vacancy. Beside a charged defect that was alone, with no free carriers, the shifts would be roughly 0.2 eV higher for each positive charge and lower for each negative one, which can be 100% of them, and that isn't added. The few drawn atoms leave the zero of the shifts with a hole unsure by about 0.04 eV, or 8% of a shift of 0.5 eV. In five defects' cells, a cutoff of 600 eV or four k-points moved r²SCAN's shifts by at most 0.01 eV, or 2% of their mean size. Between gases, such shifts were within about 5% of those of PySCF with all electrons, though each metal had only two or three gases. No larger cell was tried, and no second code has repeated a film. Against hydroxyls' measured O 1s shifts in eight crystalline hydroxides and oxyhydroxides, r²SCAN's were 14% (0.16 eV) off on average, mostly too small, which passes our bar of 25%. LAK's and HSE06's were 12% off. In amorphous InGaZnO₄, ZnGa₂O₄ and ZnAl₂O₄, seven separations of O 1s from a metal's line, less the same in that metal's own oxide, were 92% (0.23 eV) off in r²SCAN, which misses that bar, though the sources themselves scatter by 0.1 to 0.3 eV. The shifts of metal–metal bonds in GaSe and InSe had the right sign and were 33% too small, but are too few for a test. No shift at a vacancy or a hydride was checked. Sites with no such form, which can be most of them, give no value. Two sites that lead to one form count once, and a quantity is over those that have it in all its methods. The methods share their atoms, so they can agree on a difference that is only the sample's scatter."], "members": [{"member": "In:Ga:Zn = 3:1:0, cooled at 10 K/ps", "note": "Over 7 values, with a standard error of about 0.09. In 6, the form is shallow in r²SCAN, and may ionise in a larger cell. In 7, the form is of a sort that in HSE06 is almost never as stable as charge +1, except in Ga-rich films with no In. In 2, the form lies over another that a wider search found at its site. In 1, the form leaves a lasting rearrangement of the film. In 1, the form relaxes to another structure in HSE06.", "r²SCAN": -0.53, "LAK": -0.57, "HSE06": -0.58}, {"member": "In:Ga:Zn = 3:1:1, cooled at 10 K/ps", "note": "Over 14 values, with a standard error of about 0.09. In 9, the form is shallow in r²SCAN, and may ionise in a larger cell. In 11, the form lies over another that a wider search found at its site. In 14, the form is of a sort that in HSE06 is almost never as stable as charge +1, except in Ga-rich films with no In. In 3, the form leaves a lasting rearrangement of the film. In 1, the form relaxes to another structure in HSE06.", "r²SCAN": -0.45, "LAK": -0.5, "HSE06": -0.48}, {"member": "In:Ga:Zn = 3:1:2, cooled at 10 K/ps", "note": "Over 6 values, with a standard error of about 0.07. In 4, the form is shallow in r²SCAN, and may ionise in a larger cell. In 4, the form lies over another that a wider search found at its site. In 6, the form is of a sort that in HSE06 is almost never as stable as charge +1, except in Ga-rich films with no In. In 1, the form relaxes to another structure in HSE06.", "r²SCAN": -0.56, "LAK": -0.61, "HSE06": -0.62}], "agreement": {"margin": 0.13, "all methods": {"on_each_member's_sign": {"agree": 3, "disagree": 0}, "on_each_pair's_order": {"agree": 0, "disagree": 0, "too_close_to_tell": 3}}, "LAK against r²SCAN": {"on_each_member's_sign": {"agree": 3, "disagree": 0}, "on_each_pair's_order": {"agree": 0, "disagree": 0, "too_close_to_tell": 3}, "mean_difference": -0.0467, "mean_absolute_difference_as_percent_of_the_mean_size": 9.1, "mean_absolute_difference_in_changes_between_members_as_percent_of_their_mean_size": null}, "HSE06 against r²SCAN": {"on_each_member's_sign": {"agree": 3, "disagree": 0}, "on_each_pair's_order": {"agree": 0, "disagree": 0, "too_close_to_tell": 3}, "mean_difference": -0.0467, "mean_absolute_difference_as_percent_of_the_mean_size": 9.1, "mean_absolute_difference_in_changes_between_members_as_percent_of_their_mean_size": null}}}, {"quantity": "the mean over a film of the Ga 2p shift of the nearest metal to an H on metal at charge +1, with the hole, in eV", "methods_and_checks": ["Plane-wave PAW DFT in VASP 6.6.1, with the potentials In_d, Ga_d_GW, Zn, O and H, at 450 eV, in a periodic amorphous cell of about 72 metal atoms, made self-consistent at the one k-point (¼, ¼, ¼). Each run begins with a rough one in PBEsol, which in a charged cell gives a BRMIX warning, as it starts from neutral atoms. Every run is a single point at a structure that r²SCAN relaxed in our DFT code, in a cell that a learned potential had quenched. A defect's structure is a minimum from a search about one site. It needn't be the lowest there, nor its charge the stable one. The cell has one defect for about 100 O, and a uniform background cancels any charge. Its O are matched to the perfect film's by the least movement, which also names any vacant site, and a distance from the defect is from the nearest of that site and its H. r²SCAN and LAK are meta-GGAs, and HSE06 is a screened hybrid. A shift is a core electron's binding energy, as XPS sees it, less its element's mean in the perfect cell. An initial-state shift has no hole, and is that of the depth of r²SCAN's 1s level, for the metals too. A shift with the hole comes from the cost in total energy of taking an electron from one atom's O 1s, In 3d, Ga 2p or Zn 2p shell and out of the cell, while the valence electrons relax, without spin, and the atoms and the other core electrons are held. That cost less the 1s level's depth is set against its mean over eight O, or two atoms of that metal, drawn at random from the perfect cell, and the difference is added to the initial-state shift. A defect's cell is aligned with the perfect one on the levels of the half of the atoms that lie furthest from the defect. The atoms described are any hydroxyl's O, the nearest metal to any H on metal and, where electrons are trapped, the nearby metal or pair of metals whose spheres gain most s electrons in r²SCAN. Beside an H, those must also match the metals that hold the electrons in our DFT code. If that leaves no O or no metal, the most changed one is added, which is that within 4 Å whose 1s level the defect moves most, up or down. In, Ga and Zn count as bonded to O within 2.65, 2.35 and 2.5 Å, and to H within 2.45, 2.2 and 2.25, and H to O within 1.3. An initial-state shift can have the wrong sign beside a defect: in our first 450 or so defects, r²SCAN's hole added 0.4 to 1.0 eV at a hydroxyl, and took 0.3 to 1.0 eV from a metal with trapped electrons, 0.2 ± 0.1 from a hydride's metal and 0.1 ± 0.2 from an O beside a vacancy. Beside a charged defect that was alone, with no free carriers, the shifts would be roughly 0.2 eV higher for each positive charge and lower for each negative one, which can be 100% of them, and that isn't added. The few drawn atoms leave the zero of the shifts with a hole unsure by about 0.04 eV, or 8% of a shift of 0.5 eV. In five defects' cells, a cutoff of 600 eV or four k-points moved r²SCAN's shifts by at most 0.01 eV, or 2% of their mean size. Between gases, such shifts were within about 5% of those of PySCF with all electrons, though each metal had only two or three gases. No larger cell was tried, and no second code has repeated a film. Against hydroxyls' measured O 1s shifts in eight crystalline hydroxides and oxyhydroxides, r²SCAN's were 14% (0.16 eV) off on average, mostly too small, which passes our bar of 25%. LAK's and HSE06's were 12% off. In amorphous InGaZnO₄, ZnGa₂O₄ and ZnAl₂O₄, seven separations of O 1s from a metal's line, less the same in that metal's own oxide, were 92% (0.23 eV) off in r²SCAN, which misses that bar, though the sources themselves scatter by 0.1 to 0.3 eV. The shifts of metal–metal bonds in GaSe and InSe had the right sign and were 33% too small, but are too few for a test. No shift at a vacancy or a hydride was checked. Sites with no such form, which can be most of them, give no value. Two sites that lead to one form count once, and a quantity is over those that have it in all its methods. The methods share their atoms, so they can agree on a difference that is only the sample's scatter."], "members": [{"member": "In:Ga:Zn = 3:1:0, cooled at 10 K/ps", "note": "Over 10 values, with a standard error of about 0.07. In 1, the form lies over another that a wider search found at its site. In 1, the form leaves a lasting rearrangement of the film. In 1, the form relaxes to another structure in HSE06.", "r²SCAN": 0.17, "LAK": 0.18, "HSE06": 0.18}, {"member": "In:Ga:Zn = 3:1:1, cooled at 10 K/ps", "note": "Over 8 values, with a standard error of about 0.12. In 1, the form leaves a lasting rearrangement of the film.", "r²SCAN": 0.13, "LAK": 0.15, "HSE06": 0.13}], "agreement": {"margin": 0.17, "all methods": {"on_each_member's_sign": {"agree": 0, "disagree": 0, "too_close_to_tell": 2}, "on_each_pair's_order": {"agree": 0, "disagree": 0, "too_close_to_tell": 1}}, "LAK against r²SCAN": {"on_each_member's_sign": {"agree": 0, "disagree": 0, "too_close_to_tell": 2}, "on_each_pair's_order": {"agree": 0, "disagree": 0, "too_close_to_tell": 1}, "mean_difference": 0.015, "mean_absolute_difference_as_percent_of_the_mean_size": null, "mean_absolute_difference_in_changes_between_members_as_percent_of_their_mean_size": null}, "HSE06 against r²SCAN": {"on_each_member's_sign": {"agree": 0, "disagree": 0, "too_close_to_tell": 2}, "on_each_pair's_order": {"agree": 0, "disagree": 0, "too_close_to_tell": 1}, "mean_difference": 0.005, "mean_absolute_difference_as_percent_of_the_mean_size": null, "mean_absolute_difference_in_changes_between_members_as_percent_of_their_mean_size": null}}}, {"quantity": "the mean over a film of the Ga 2p shift of the nearest metal to an H on metal at charge −1 (with two electrons trapped on metals), with the hole, in eV", "methods_and_checks": ["Plane-wave PAW DFT in VASP 6.6.1, with the potentials In_d, Ga_d_GW, Zn, O and H, at 450 eV, in a periodic amorphous cell of about 72 metal atoms, made self-consistent at the one k-point (¼, ¼, ¼). Each run begins with a rough one in PBEsol, which in a charged cell gives a BRMIX warning, as it starts from neutral atoms. Every run is a single point at a structure that r²SCAN relaxed in our DFT code, in a cell that a learned potential had quenched. A defect's structure is a minimum from a search about one site. It needn't be the lowest there, nor its charge the stable one. The cell has one defect for about 100 O, and a uniform background cancels any charge. Its O are matched to the perfect film's by the least movement, which also names any vacant site, and a distance from the defect is from the nearest of that site and its H. r²SCAN and LAK are meta-GGAs, and HSE06 is a screened hybrid. A shift is a core electron's binding energy, as XPS sees it, less its element's mean in the perfect cell. An initial-state shift has no hole, and is that of the depth of r²SCAN's 1s level, for the metals too. A shift with the hole comes from the cost in total energy of taking an electron from one atom's O 1s, In 3d, Ga 2p or Zn 2p shell and out of the cell, while the valence electrons relax, without spin, and the atoms and the other core electrons are held. That cost less the 1s level's depth is set against its mean over eight O, or two atoms of that metal, drawn at random from the perfect cell, and the difference is added to the initial-state shift. A defect's cell is aligned with the perfect one on the levels of the half of the atoms that lie furthest from the defect. The atoms described are any hydroxyl's O, the nearest metal to any H on metal and, where electrons are trapped, the nearby metal or pair of metals whose spheres gain most s electrons in r²SCAN. Beside an H, those must also match the metals that hold the electrons in our DFT code. If that leaves no O or no metal, the most changed one is added, which is that within 4 Å whose 1s level the defect moves most, up or down. In, Ga and Zn count as bonded to O within 2.65, 2.35 and 2.5 Å, and to H within 2.45, 2.2 and 2.25, and H to O within 1.3. An initial-state shift can have the wrong sign beside a defect: in our first 450 or so defects, r²SCAN's hole added 0.4 to 1.0 eV at a hydroxyl, and took 0.3 to 1.0 eV from a metal with trapped electrons, 0.2 ± 0.1 from a hydride's metal and 0.1 ± 0.2 from an O beside a vacancy. Beside a charged defect that was alone, with no free carriers, the shifts would be roughly 0.2 eV higher for each positive charge and lower for each negative one, which can be 100% of them, and that isn't added. The few drawn atoms leave the zero of the shifts with a hole unsure by about 0.04 eV, or 8% of a shift of 0.5 eV. In five defects' cells, a cutoff of 600 eV or four k-points moved r²SCAN's shifts by at most 0.01 eV, or 2% of their mean size. Between gases, such shifts were within about 5% of those of PySCF with all electrons, though each metal had only two or three gases. No larger cell was tried, and no second code has repeated a film. Against hydroxyls' measured O 1s shifts in eight crystalline hydroxides and oxyhydroxides, r²SCAN's were 14% (0.16 eV) off on average, mostly too small, which passes our bar of 25%. LAK's and HSE06's were 12% off. In amorphous InGaZnO₄, ZnGa₂O₄ and ZnAl₂O₄, seven separations of O 1s from a metal's line, less the same in that metal's own oxide, were 92% (0.23 eV) off in r²SCAN, which misses that bar, though the sources themselves scatter by 0.1 to 0.3 eV. The shifts of metal–metal bonds in GaSe and InSe had the right sign and were 33% too small, but are too few for a test. No shift at a vacancy or a hydride was checked. Sites with no such form, which can be most of them, give no value. Two sites that lead to one form count once, and a quantity is over those that have it in all its methods. The methods share their atoms, so they can agree on a difference that is only the sample's scatter."], "members": [{"member": "In:Ga:Zn = 3:1:0, cooled at 10 K/ps", "note": "Over 8 values, with a standard error of about 0.05. In 7, the form is shallow in r²SCAN, and may ionise in a larger cell. In 3, the form leaves a lasting rearrangement of the film. In 8, the form is of a sort that in HSE06 is almost never as stable as charge +1, except in Ga-rich films with no In. In 2, the form lies over another that a wider search found at its site. In 1, the form relaxes to another structure in HSE06.", "r²SCAN": -0.05, "LAK": -0.05, "HSE06": -0.07}, {"member": "In:Ga:Zn = 3:1:1, cooled at 10 K/ps", "note": "Over 5 values, with a standard error of about 0.12. In 3, the form is shallow in r²SCAN, and may ionise in a larger cell. In 5, the form is of a sort that in HSE06 is almost never as stable as charge +1, except in Ga-rich films with no In. In 1, the form leaves a lasting rearrangement of the film. In 4, the form lies over another that a wider search found at its site.", "r²SCAN": -0.23, "LAK": -0.24, "HSE06": -0.26}, {"member": "In:Ga:Zn = 3:1:2, cooled at 10 K/ps", "note": "Over 4 values, with a standard error of about 0.18. In 3, the form is shallow in r²SCAN, and may ionise in a larger cell. In 2, the form lies over another that a wider search found at its site. In 4, the form is of a sort that in HSE06 is almost never as stable as charge +1, except in Ga-rich films with no In.", "r²SCAN": 0.0, "LAK": 0.0, "HSE06": -0.03}], "agreement": {"margin": 0.26, "all methods": {"on_each_member's_sign": {"agree": 0, "disagree": 0, "too_close_to_tell": 3}, "on_each_pair's_order": {"agree": 0, "disagree": 0, "too_close_to_tell": 3}}, "LAK against r²SCAN": {"on_each_member's_sign": {"agree": 0, "disagree": 0, "too_close_to_tell": 3}, "on_each_pair's_order": {"agree": 0, "disagree": 0, "too_close_to_tell": 3}, "mean_difference": -0.00333, "mean_absolute_difference_as_percent_of_the_mean_size": null, "mean_absolute_difference_in_changes_between_members_as_percent_of_their_mean_size": null}, "HSE06 against r²SCAN": {"on_each_member's_sign": {"agree": 0, "disagree": 0, "too_close_to_tell": 3}, "on_each_pair's_order": {"agree": 0, "disagree": 0, "too_close_to_tell": 3}, "mean_difference": -0.0267, "mean_absolute_difference_as_percent_of_the_mean_size": null, "mean_absolute_difference_in_changes_between_members_as_percent_of_their_mean_size": null}}}, {"quantity": "the mean over a film of the In 3d shift of a metal with a share of the trapped electrons at charge −1 (with two electrons trapped on metals), with the hole, in eV", "methods_and_checks": ["Plane-wave PAW DFT in VASP 6.6.1, with the potentials In_d, Ga_d_GW, Zn, O and H, at 450 eV, in a periodic amorphous cell of about 72 metal atoms, made self-consistent at the one k-point (¼, ¼, ¼). Each run begins with a rough one in PBEsol, which in a charged cell gives a BRMIX warning, as it starts from neutral atoms. Every run is a single point at a structure that r²SCAN relaxed in our DFT code, in a cell that a learned potential had quenched. A defect's structure is a minimum from a search about one site. It needn't be the lowest there, nor its charge the stable one. The cell has one defect for about 100 O, and a uniform background cancels any charge. Its O are matched to the perfect film's by the least movement, which also names any vacant site, and a distance from the defect is from the nearest of that site and its H. r²SCAN and LAK are meta-GGAs, and HSE06 is a screened hybrid. A shift is a core electron's binding energy, as XPS sees it, less its element's mean in the perfect cell. An initial-state shift has no hole, and is that of the depth of r²SCAN's 1s level, for the metals too. A shift with the hole comes from the cost in total energy of taking an electron from one atom's O 1s, In 3d, Ga 2p or Zn 2p shell and out of the cell, while the valence electrons relax, without spin, and the atoms and the other core electrons are held. That cost less the 1s level's depth is set against its mean over eight O, or two atoms of that metal, drawn at random from the perfect cell, and the difference is added to the initial-state shift. A defect's cell is aligned with the perfect one on the levels of the half of the atoms that lie furthest from the defect. The atoms described are any hydroxyl's O, the nearest metal to any H on metal and, where electrons are trapped, the nearby metal or pair of metals whose spheres gain most s electrons in r²SCAN. Beside an H, those must also match the metals that hold the electrons in our DFT code. If that leaves no O or no metal, the most changed one is added, which is that within 4 Å whose 1s level the defect moves most, up or down. In, Ga and Zn count as bonded to O within 2.65, 2.35 and 2.5 Å, and to H within 2.45, 2.2 and 2.25, and H to O within 1.3. An initial-state shift can have the wrong sign beside a defect: in our first 450 or so defects, r²SCAN's hole added 0.4 to 1.0 eV at a hydroxyl, and took 0.3 to 1.0 eV from a metal with trapped electrons, 0.2 ± 0.1 from a hydride's metal and 0.1 ± 0.2 from an O beside a vacancy. Beside a charged defect that was alone, with no free carriers, the shifts would be roughly 0.2 eV higher for each positive charge and lower for each negative one, which can be 100% of them, and that isn't added. The few drawn atoms leave the zero of the shifts with a hole unsure by about 0.04 eV, or 8% of a shift of 0.5 eV. In five defects' cells, a cutoff of 600 eV or four k-points moved r²SCAN's shifts by at most 0.01 eV, or 2% of their mean size. Between gases, such shifts were within about 5% of those of PySCF with all electrons, though each metal had only two or three gases. No larger cell was tried, and no second code has repeated a film. Against hydroxyls' measured O 1s shifts in eight crystalline hydroxides and oxyhydroxides, r²SCAN's were 14% (0.16 eV) off on average, mostly too small, which passes our bar of 25%. LAK's and HSE06's were 12% off. In amorphous InGaZnO₄, ZnGa₂O₄ and ZnAl₂O₄, seven separations of O 1s from a metal's line, less the same in that metal's own oxide, were 92% (0.23 eV) off in r²SCAN, which misses that bar, though the sources themselves scatter by 0.1 to 0.3 eV. The shifts of metal–metal bonds in GaSe and InSe had the right sign and were 33% too small, but are too few for a test. No shift at a vacancy or a hydride was checked. Sites with no such form, which can be most of them, give no value. Two sites that lead to one form count once, and a quantity is over those that have it in all its methods. The methods share their atoms, so they can agree on a difference that is only the sample's scatter."], "members": [{"member": "In:Ga:Zn = 3:1:0, cooled at 10 K/ps", "note": "Over 24 values, with a standard error of about 0.04. In 19, the form is shallow in r²SCAN, and may ionise in a larger cell. In 3, the form leaves a lasting rearrangement of the film. In 24, the form is of a sort that in HSE06 is almost never as stable as charge +1, except in Ga-rich films with no In. In 9, the form lies over another that a wider search found at its site. In 2, the form relaxes to another structure in HSE06.", "r²SCAN": -0.47, "LAK": -0.5, "HSE06": -0.53}, {"member": "In:Ga:Zn = 3:1:1, cooled at 10 K/ps", "note": "Over 33 values, with a standard error of about 0.04. In 24, the form is shallow in r²SCAN, and may ionise in a larger cell. In 33, the form is of a sort that in HSE06 is almost never as stable as charge +1, except in Ga-rich films with no In. In 17, the form lies over another that a wider search found at its site. In 4, the form leaves a lasting rearrangement of the film.", "r²SCAN": -0.42, "LAK": -0.44, "HSE06": -0.48}, {"member": "In:Ga:Zn = 3:1:2, cooled at 10 K/ps", "note": "Over 27 values, with a standard error of about 0.06. In 18, the form is shallow in r²SCAN, and may ionise in a larger cell. In 18, the form lies over another that a wider search found at its site. In 27, the form is of a sort that in HSE06 is almost never as stable as charge +1, except in Ga-rich films with no In. In 3, the form leaves a lasting rearrangement of the film. In 2, the form relaxes to another structure in HSE06.", "r²SCAN": -0.46, "LAK": -0.46, "HSE06": -0.52}], "agreement": {"margin": 0.09, "all methods": {"on_each_member's_sign": {"agree": 3, "disagree": 0}, "on_each_pair's_order": {"agree": 0, "disagree": 0, "too_close_to_tell": 3}}, "LAK against r²SCAN": {"on_each_member's_sign": {"agree": 3, "disagree": 0}, "on_each_pair's_order": {"agree": 0, "disagree": 0, "too_close_to_tell": 3}, "mean_difference": -0.0167, "mean_absolute_difference_as_percent_of_the_mean_size": 3.7, "mean_absolute_difference_in_changes_between_members_as_percent_of_their_mean_size": null}, "HSE06 against r²SCAN": {"on_each_member's_sign": {"agree": 3, "disagree": 0}, "on_each_pair's_order": {"agree": 0, "disagree": 0, "too_close_to_tell": 3}, "mean_difference": -0.06, "mean_absolute_difference_as_percent_of_the_mean_size": 13.3, "mean_absolute_difference_in_changes_between_members_as_percent_of_their_mean_size": null}}}, {"quantity": "the mean over a film of the In 3d shift of the nearest metal to an H on metal at charge +1, with the hole, in eV", "methods_and_checks": ["Plane-wave PAW DFT in VASP 6.6.1, with the potentials In_d, Ga_d_GW, Zn, O and H, at 450 eV, in a periodic amorphous cell of about 72 metal atoms, made self-consistent at the one k-point (¼, ¼, ¼). Each run begins with a rough one in PBEsol, which in a charged cell gives a BRMIX warning, as it starts from neutral atoms. Every run is a single point at a structure that r²SCAN relaxed in our DFT code, in a cell that a learned potential had quenched. A defect's structure is a minimum from a search about one site. It needn't be the lowest there, nor its charge the stable one. The cell has one defect for about 100 O, and a uniform background cancels any charge. Its O are matched to the perfect film's by the least movement, which also names any vacant site, and a distance from the defect is from the nearest of that site and its H. r²SCAN and LAK are meta-GGAs, and HSE06 is a screened hybrid. A shift is a core electron's binding energy, as XPS sees it, less its element's mean in the perfect cell. An initial-state shift has no hole, and is that of the depth of r²SCAN's 1s level, for the metals too. A shift with the hole comes from the cost in total energy of taking an electron from one atom's O 1s, In 3d, Ga 2p or Zn 2p shell and out of the cell, while the valence electrons relax, without spin, and the atoms and the other core electrons are held. That cost less the 1s level's depth is set against its mean over eight O, or two atoms of that metal, drawn at random from the perfect cell, and the difference is added to the initial-state shift. A defect's cell is aligned with the perfect one on the levels of the half of the atoms that lie furthest from the defect. The atoms described are any hydroxyl's O, the nearest metal to any H on metal and, where electrons are trapped, the nearby metal or pair of metals whose spheres gain most s electrons in r²SCAN. Beside an H, those must also match the metals that hold the electrons in our DFT code. If that leaves no O or no metal, the most changed one is added, which is that within 4 Å whose 1s level the defect moves most, up or down. In, Ga and Zn count as bonded to O within 2.65, 2.35 and 2.5 Å, and to H within 2.45, 2.2 and 2.25, and H to O within 1.3. An initial-state shift can have the wrong sign beside a defect: in our first 450 or so defects, r²SCAN's hole added 0.4 to 1.0 eV at a hydroxyl, and took 0.3 to 1.0 eV from a metal with trapped electrons, 0.2 ± 0.1 from a hydride's metal and 0.1 ± 0.2 from an O beside a vacancy. Beside a charged defect that was alone, with no free carriers, the shifts would be roughly 0.2 eV higher for each positive charge and lower for each negative one, which can be 100% of them, and that isn't added. The few drawn atoms leave the zero of the shifts with a hole unsure by about 0.04 eV, or 8% of a shift of 0.5 eV. In five defects' cells, a cutoff of 600 eV or four k-points moved r²SCAN's shifts by at most 0.01 eV, or 2% of their mean size. Between gases, such shifts were within about 5% of those of PySCF with all electrons, though each metal had only two or three gases. No larger cell was tried, and no second code has repeated a film. Against hydroxyls' measured O 1s shifts in eight crystalline hydroxides and oxyhydroxides, r²SCAN's were 14% (0.16 eV) off on average, mostly too small, which passes our bar of 25%. LAK's and HSE06's were 12% off. In amorphous InGaZnO₄, ZnGa₂O₄ and ZnAl₂O₄, seven separations of O 1s from a metal's line, less the same in that metal's own oxide, were 92% (0.23 eV) off in r²SCAN, which misses that bar, though the sources themselves scatter by 0.1 to 0.3 eV. The shifts of metal–metal bonds in GaSe and InSe had the right sign and were 33% too small, but are too few for a test. No shift at a vacancy or a hydride was checked. Sites with no such form, which can be most of them, give no value. Two sites that lead to one form count once, and a quantity is over those that have it in all its methods. The methods share their atoms, so they can agree on a difference that is only the sample's scatter."], "members": [{"member": "In:Ga:Zn = 3:1:0, cooled at 10 K/ps", "note": "Over 14 values, with a standard error of about 0.05. In 2, the form leaves a lasting rearrangement of the film.", "r²SCAN": 0.14, "LAK": 0.15, "HSE06": 0.13}, {"member": "In:Ga:Zn = 3:1:1, cooled at 10 K/ps", "note": "Over 10 values, with a standard error of about 0.06. In 3, the form leaves a lasting rearrangement of the film.", "r²SCAN": 0.14, "LAK": 0.14, "HSE06": 0.15}, {"member": "In:Ga:Zn = 3:1:2, cooled at 10 K/ps", "note": "Over 9 values, with a standard error of about 0.07. In 1, the form lies over another that a wider search found at its site. In 1, the form leaves a lasting rearrangement of the film. In 1, the form relaxes to another structure in HSE06.", "r²SCAN": 0.15, "LAK": 0.15, "HSE06": 0.15}], "agreement": {"margin": 0.09, "all methods": {"on_each_member's_sign": {"agree": 3, "disagree": 0}, "on_each_pair's_order": {"agree": 0, "disagree": 0, "too_close_to_tell": 3}}, "LAK against r²SCAN": {"on_each_member's_sign": {"agree": 3, "disagree": 0}, "on_each_pair's_order": {"agree": 0, "disagree": 0, "too_close_to_tell": 3}, "mean_difference": 0.00333, "mean_absolute_difference_as_percent_of_the_mean_size": 2.3, "mean_absolute_difference_in_changes_between_members_as_percent_of_their_mean_size": null}, "HSE06 against r²SCAN": {"on_each_member's_sign": {"agree": 3, "disagree": 0}, "on_each_pair's_order": {"agree": 0, "disagree": 0, "too_close_to_tell": 3}, "mean_difference": 0.0, "mean_absolute_difference_as_percent_of_the_mean_size": 4.7, "mean_absolute_difference_in_changes_between_members_as_percent_of_their_mean_size": null}}}, {"quantity": "the mean over a film of the In 3d shift of the nearest metal to an H on metal at charge −1 (with two electrons trapped on metals), with the hole, in eV", "methods_and_checks": ["Plane-wave PAW DFT in VASP 6.6.1, with the potentials In_d, Ga_d_GW, Zn, O and H, at 450 eV, in a periodic amorphous cell of about 72 metal atoms, made self-consistent at the one k-point (¼, ¼, ¼). Each run begins with a rough one in PBEsol, which in a charged cell gives a BRMIX warning, as it starts from neutral atoms. Every run is a single point at a structure that r²SCAN relaxed in our DFT code, in a cell that a learned potential had quenched. A defect's structure is a minimum from a search about one site. It needn't be the lowest there, nor its charge the stable one. The cell has one defect for about 100 O, and a uniform background cancels any charge. Its O are matched to the perfect film's by the least movement, which also names any vacant site, and a distance from the defect is from the nearest of that site and its H. r²SCAN and LAK are meta-GGAs, and HSE06 is a screened hybrid. A shift is a core electron's binding energy, as XPS sees it, less its element's mean in the perfect cell. An initial-state shift has no hole, and is that of the depth of r²SCAN's 1s level, for the metals too. A shift with the hole comes from the cost in total energy of taking an electron from one atom's O 1s, In 3d, Ga 2p or Zn 2p shell and out of the cell, while the valence electrons relax, without spin, and the atoms and the other core electrons are held. That cost less the 1s level's depth is set against its mean over eight O, or two atoms of that metal, drawn at random from the perfect cell, and the difference is added to the initial-state shift. A defect's cell is aligned with the perfect one on the levels of the half of the atoms that lie furthest from the defect. The atoms described are any hydroxyl's O, the nearest metal to any H on metal and, where electrons are trapped, the nearby metal or pair of metals whose spheres gain most s electrons in r²SCAN. Beside an H, those must also match the metals that hold the electrons in our DFT code. If that leaves no O or no metal, the most changed one is added, which is that within 4 Å whose 1s level the defect moves most, up or down. In, Ga and Zn count as bonded to O within 2.65, 2.35 and 2.5 Å, and to H within 2.45, 2.2 and 2.25, and H to O within 1.3. An initial-state shift can have the wrong sign beside a defect: in our first 450 or so defects, r²SCAN's hole added 0.4 to 1.0 eV at a hydroxyl, and took 0.3 to 1.0 eV from a metal with trapped electrons, 0.2 ± 0.1 from a hydride's metal and 0.1 ± 0.2 from an O beside a vacancy. Beside a charged defect that was alone, with no free carriers, the shifts would be roughly 0.2 eV higher for each positive charge and lower for each negative one, which can be 100% of them, and that isn't added. The few drawn atoms leave the zero of the shifts with a hole unsure by about 0.04 eV, or 8% of a shift of 0.5 eV. In five defects' cells, a cutoff of 600 eV or four k-points moved r²SCAN's shifts by at most 0.01 eV, or 2% of their mean size. Between gases, such shifts were within about 5% of those of PySCF with all electrons, though each metal had only two or three gases. No larger cell was tried, and no second code has repeated a film. Against hydroxyls' measured O 1s shifts in eight crystalline hydroxides and oxyhydroxides, r²SCAN's were 14% (0.16 eV) off on average, mostly too small, which passes our bar of 25%. LAK's and HSE06's were 12% off. In amorphous InGaZnO₄, ZnGa₂O₄ and ZnAl₂O₄, seven separations of O 1s from a metal's line, less the same in that metal's own oxide, were 92% (0.23 eV) off in r²SCAN, which misses that bar, though the sources themselves scatter by 0.1 to 0.3 eV. The shifts of metal–metal bonds in GaSe and InSe had the right sign and were 33% too small, but are too few for a test. No shift at a vacancy or a hydride was checked. Sites with no such form, which can be most of them, give no value. Two sites that lead to one form count once, and a quantity is over those that have it in all its methods. The methods share their atoms, so they can agree on a difference that is only the sample's scatter."], "members": [{"member": "In:Ga:Zn = 3:1:0, cooled at 10 K/ps", "note": "Over 8 values, with a standard error of about 0.13. In 6, the form is shallow in r²SCAN, and may ionise in a larger cell. In 3, the form lies over another that a wider search found at its site. In 8, the form is of a sort that in HSE06 is almost never as stable as charge +1, except in Ga-rich films with no In. In 1, the form relaxes to another structure in HSE06.", "r²SCAN": 0.01, "LAK": 0.01, "HSE06": -0.01}, {"member": "In:Ga:Zn = 3:1:1, cooled at 10 K/ps", "note": "Over 11 values, with a standard error of about 0.06. In 9, the form is shallow in r²SCAN, and may ionise in a larger cell. In 11, the form is of a sort that in HSE06 is almost never as stable as charge +1, except in Ga-rich films with no In. In 6, the form lies over another that a wider search found at its site. In 1, the form leaves a lasting rearrangement of the film.", "r²SCAN": -0.02, "LAK": -0.03, "HSE06": -0.05}, {"member": "In:Ga:Zn = 3:1:2, cooled at 10 K/ps", "note": "Over 8 values, with a standard error of about 0.07. In 8, the form is of a sort that in HSE06 is almost never as stable as charge +1, except in Ga-rich films with no In. In 6, the form is shallow in r²SCAN, and may ionise in a larger cell. In 5, the form lies over another that a wider search found at its site. In 2, the form leaves a lasting rearrangement of the film. In 2, the form relaxes to another structure in HSE06.", "r²SCAN": -0.08, "LAK": -0.09, "HSE06": -0.11}], "agreement": {"margin": 0.18, "all methods": {"on_each_member's_sign": {"agree": 0, "disagree": 0, "too_close_to_tell": 3}, "on_each_pair's_order": {"agree": 0, "disagree": 0, "too_close_to_tell": 3}}, "LAK against r²SCAN": {"on_each_member's_sign": {"agree": 0, "disagree": 0, "too_close_to_tell": 3}, "on_each_pair's_order": {"agree": 0, "disagree": 0, "too_close_to_tell": 3}, "mean_difference": -0.00667, "mean_absolute_difference_as_percent_of_the_mean_size": null, "mean_absolute_difference_in_changes_between_members_as_percent_of_their_mean_size": null}, "HSE06 against r²SCAN": {"on_each_member's_sign": {"agree": 0, "disagree": 0, "too_close_to_tell": 3}, "on_each_pair's_order": {"agree": 0, "disagree": 0, "too_close_to_tell": 3}, "mean_difference": -0.0267, "mean_absolute_difference_as_percent_of_the_mean_size": null, "mean_absolute_difference_in_changes_between_members_as_percent_of_their_mean_size": null}}}, {"quantity": "the mean over a film of the O 1s shift of the most changed O within 4 Å at charge +1, with the hole, in eV", "methods_and_checks": ["Plane-wave PAW DFT in VASP 6.6.1, with the potentials In_d, Ga_d_GW, Zn, O and H, at 450 eV, in a periodic amorphous cell of about 72 metal atoms, made self-consistent at the one k-point (¼, ¼, ¼). Each run begins with a rough one in PBEsol, which in a charged cell gives a BRMIX warning, as it starts from neutral atoms. Every run is a single point at a structure that r²SCAN relaxed in our DFT code, in a cell that a learned potential had quenched. A defect's structure is a minimum from a search about one site. It needn't be the lowest there, nor its charge the stable one. The cell has one defect for about 100 O, and a uniform background cancels any charge. Its O are matched to the perfect film's by the least movement, which also names any vacant site, and a distance from the defect is from the nearest of that site and its H. r²SCAN and LAK are meta-GGAs, and HSE06 is a screened hybrid. A shift is a core electron's binding energy, as XPS sees it, less its element's mean in the perfect cell. An initial-state shift has no hole, and is that of the depth of r²SCAN's 1s level, for the metals too. A shift with the hole comes from the cost in total energy of taking an electron from one atom's O 1s, In 3d, Ga 2p or Zn 2p shell and out of the cell, while the valence electrons relax, without spin, and the atoms and the other core electrons are held. That cost less the 1s level's depth is set against its mean over eight O, or two atoms of that metal, drawn at random from the perfect cell, and the difference is added to the initial-state shift. A defect's cell is aligned with the perfect one on the levels of the half of the atoms that lie furthest from the defect. The atoms described are any hydroxyl's O, the nearest metal to any H on metal and, where electrons are trapped, the nearby metal or pair of metals whose spheres gain most s electrons in r²SCAN. Beside an H, those must also match the metals that hold the electrons in our DFT code. If that leaves no O or no metal, the most changed one is added, which is that within 4 Å whose 1s level the defect moves most, up or down. In, Ga and Zn count as bonded to O within 2.65, 2.35 and 2.5 Å, and to H within 2.45, 2.2 and 2.25, and H to O within 1.3. An initial-state shift can have the wrong sign beside a defect: in our first 450 or so defects, r²SCAN's hole added 0.4 to 1.0 eV at a hydroxyl, and took 0.3 to 1.0 eV from a metal with trapped electrons, 0.2 ± 0.1 from a hydride's metal and 0.1 ± 0.2 from an O beside a vacancy. Beside a charged defect that was alone, with no free carriers, the shifts would be roughly 0.2 eV higher for each positive charge and lower for each negative one, which can be 100% of them, and that isn't added. The few drawn atoms leave the zero of the shifts with a hole unsure by about 0.04 eV, or 8% of a shift of 0.5 eV. In five defects' cells, a cutoff of 600 eV or four k-points moved r²SCAN's shifts by at most 0.01 eV, or 2% of their mean size. Between gases, such shifts were within about 5% of those of PySCF with all electrons, though each metal had only two or three gases. No larger cell was tried, and no second code has repeated a film. Against hydroxyls' measured O 1s shifts in eight crystalline hydroxides and oxyhydroxides, r²SCAN's were 14% (0.16 eV) off on average, mostly too small, which passes our bar of 25%. LAK's and HSE06's were 12% off. In amorphous InGaZnO₄, ZnGa₂O₄ and ZnAl₂O₄, seven separations of O 1s from a metal's line, less the same in that metal's own oxide, were 92% (0.23 eV) off in r²SCAN, which misses that bar, though the sources themselves scatter by 0.1 to 0.3 eV. The shifts of metal–metal bonds in GaSe and InSe had the right sign and were 33% too small, but are too few for a test. No shift at a vacancy or a hydride was checked. Sites with no such form, which can be most of them, give no value. Two sites that lead to one form count once, and a quantity is over those that have it in all its methods. The methods share their atoms, so they can agree on a difference that is only the sample's scatter."], "members": [{"member": "In:Ga:Zn = 3:1:0, cooled at 10 K/ps", "note": "Over 24 values, with a standard error of about 0.07. In 1, the form lies over another that a wider search found at its site. In 3, the form leaves a lasting rearrangement of the film. In 1, the form relaxes to another structure in HSE06.", "r²SCAN": 0.2, "LAK": 0.2, "HSE06": 0.2}, {"member": "In:Ga:Zn = 3:1:1, cooled at 10 K/ps", "note": "Over 24 values, with a standard error of about 0.09. In 4, the form leaves a lasting rearrangement of the film.", "r²SCAN": 0.13, "LAK": 0.12, "HSE06": 0.13}, {"member": "In:Ga:Zn = 3:1:2, cooled at 10 K/ps", "note": "Over 21 values, with a standard error of about 0.09. In 3, the form leaves a lasting rearrangement of the film. In 1, the form lies over another that a wider search found at its site. In 1, the form relaxes to another structure in HSE06.", "r²SCAN": 0.01, "LAK": 0.01, "HSE06": 0.01}], "agreement": {"margin": 0.13, "all methods": {"on_each_member's_sign": {"agree": 1, "disagree": 0, "too_close_to_tell": 2}, "on_each_pair's_order": {"agree": 1, "disagree": 0, "too_close_to_tell": 2}}, "LAK against r²SCAN": {"on_each_member's_sign": {"agree": 1, "disagree": 0, "too_close_to_tell": 2}, "on_each_pair's_order": {"agree": 1, "disagree": 0, "too_close_to_tell": 2}, "mean_difference": -0.00333, "mean_absolute_difference_as_percent_of_the_mean_size": null, "mean_absolute_difference_in_changes_between_members_as_percent_of_their_mean_size": null}, "HSE06 against r²SCAN": {"on_each_member's_sign": {"agree": 1, "disagree": 0, "too_close_to_tell": 2}, "on_each_pair's_order": {"agree": 1, "disagree": 0, "too_close_to_tell": 2}, "mean_difference": 0.0, "mean_absolute_difference_as_percent_of_the_mean_size": null, "mean_absolute_difference_in_changes_between_members_as_percent_of_their_mean_size": null}}}, {"quantity": "the mean over a film of the O 1s shift of the most changed O within 4 Å at charge −1 (with two electrons trapped on metals), with the hole, in eV", "methods_and_checks": ["Plane-wave PAW DFT in VASP 6.6.1, with the potentials In_d, Ga_d_GW, Zn, O and H, at 450 eV, in a periodic amorphous cell of about 72 metal atoms, made self-consistent at the one k-point (¼, ¼, ¼). Each run begins with a rough one in PBEsol, which in a charged cell gives a BRMIX warning, as it starts from neutral atoms. Every run is a single point at a structure that r²SCAN relaxed in our DFT code, in a cell that a learned potential had quenched. A defect's structure is a minimum from a search about one site. It needn't be the lowest there, nor its charge the stable one. The cell has one defect for about 100 O, and a uniform background cancels any charge. Its O are matched to the perfect film's by the least movement, which also names any vacant site, and a distance from the defect is from the nearest of that site and its H. r²SCAN and LAK are meta-GGAs, and HSE06 is a screened hybrid. A shift is a core electron's binding energy, as XPS sees it, less its element's mean in the perfect cell. An initial-state shift has no hole, and is that of the depth of r²SCAN's 1s level, for the metals too. A shift with the hole comes from the cost in total energy of taking an electron from one atom's O 1s, In 3d, Ga 2p or Zn 2p shell and out of the cell, while the valence electrons relax, without spin, and the atoms and the other core electrons are held. That cost less the 1s level's depth is set against its mean over eight O, or two atoms of that metal, drawn at random from the perfect cell, and the difference is added to the initial-state shift. A defect's cell is aligned with the perfect one on the levels of the half of the atoms that lie furthest from the defect. The atoms described are any hydroxyl's O, the nearest metal to any H on metal and, where electrons are trapped, the nearby metal or pair of metals whose spheres gain most s electrons in r²SCAN. Beside an H, those must also match the metals that hold the electrons in our DFT code. If that leaves no O or no metal, the most changed one is added, which is that within 4 Å whose 1s level the defect moves most, up or down. In, Ga and Zn count as bonded to O within 2.65, 2.35 and 2.5 Å, and to H within 2.45, 2.2 and 2.25, and H to O within 1.3. An initial-state shift can have the wrong sign beside a defect: in our first 450 or so defects, r²SCAN's hole added 0.4 to 1.0 eV at a hydroxyl, and took 0.3 to 1.0 eV from a metal with trapped electrons, 0.2 ± 0.1 from a hydride's metal and 0.1 ± 0.2 from an O beside a vacancy. Beside a charged defect that was alone, with no free carriers, the shifts would be roughly 0.2 eV higher for each positive charge and lower for each negative one, which can be 100% of them, and that isn't added. The few drawn atoms leave the zero of the shifts with a hole unsure by about 0.04 eV, or 8% of a shift of 0.5 eV. In five defects' cells, a cutoff of 600 eV or four k-points moved r²SCAN's shifts by at most 0.01 eV, or 2% of their mean size. Between gases, such shifts were within about 5% of those of PySCF with all electrons, though each metal had only two or three gases. No larger cell was tried, and no second code has repeated a film. Against hydroxyls' measured O 1s shifts in eight crystalline hydroxides and oxyhydroxides, r²SCAN's were 14% (0.16 eV) off on average, mostly too small, which passes our bar of 25%. LAK's and HSE06's were 12% off. In amorphous InGaZnO₄, ZnGa₂O₄ and ZnAl₂O₄, seven separations of O 1s from a metal's line, less the same in that metal's own oxide, were 92% (0.23 eV) off in r²SCAN, which misses that bar, though the sources themselves scatter by 0.1 to 0.3 eV. The shifts of metal–metal bonds in GaSe and InSe had the right sign and were 33% too small, but are too few for a test. No shift at a vacancy or a hydride was checked. Sites with no such form, which can be most of them, give no value. Two sites that lead to one form count once, and a quantity is over those that have it in all its methods. The methods share their atoms, so they can agree on a difference that is only the sample's scatter."], "members": [{"member": "In:Ga:Zn = 3:1:0, cooled at 10 K/ps", "note": "Over 18 values, with a standard error of about 0.10. In 15, the form is shallow in r²SCAN, and may ionise in a larger cell. In 3, the form leaves a lasting rearrangement of the film. In 18, the form is of a sort that in HSE06 is almost never as stable as charge +1, except in Ga-rich films with no In. In 6, the form lies over another that a wider search found at its site. In 2, the form relaxes to another structure in HSE06.", "r²SCAN": -0.28, "LAK": -0.3, "HSE06": -0.3}, {"member": "In:Ga:Zn = 3:1:1, cooled at 10 K/ps", "note": "Over 30 values, with a standard error of about 0.09. In 23, the form is shallow in r²SCAN, and may ionise in a larger cell. In 30, the form is of a sort that in HSE06 is almost never as stable as charge +1, except in Ga-rich films with no In. In 17, the form lies over another that a wider search found at its site. In 4, the form leaves a lasting rearrangement of the film. In 1, the form relaxes to another structure in HSE06.", "r²SCAN": -0.41, "LAK": -0.43, "HSE06": -0.44}, {"member": "In:Ga:Zn = 3:1:2, cooled at 10 K/ps", "note": "Over 22 values, with a standard error of about 0.09. In 16, the form is shallow in r²SCAN, and may ionise in a larger cell. In 15, the form lies over another that a wider search found at its site. In 22, the form is of a sort that in HSE06 is almost never as stable as charge +1, except in Ga-rich films with no In. In 2, the form leaves a lasting rearrangement of the film. In 2, the form relaxes to another structure in HSE06.", "r²SCAN": -0.38, "LAK": -0.41, "HSE06": -0.41}], "agreement": {"margin": 0.14, "all methods": {"on_each_member's_sign": {"agree": 3, "disagree": 0}, "on_each_pair's_order": {"agree": 0, "disagree": 0, "too_close_to_tell": 3}}, "LAK against r²SCAN": {"on_each_member's_sign": {"agree": 3, "disagree": 0}, "on_each_pair's_order": {"agree": 0, "disagree": 0, "too_close_to_tell": 3}, "mean_difference": -0.0233, "mean_absolute_difference_as_percent_of_the_mean_size": 6.5, "mean_absolute_difference_in_changes_between_members_as_percent_of_their_mean_size": null}, "HSE06 against r²SCAN": {"on_each_member's_sign": {"agree": 3, "disagree": 0}, "on_each_pair's_order": {"agree": 0, "disagree": 0, "too_close_to_tell": 3}, "mean_difference": -0.0267, "mean_absolute_difference_as_percent_of_the_mean_size": 7.5, "mean_absolute_difference_in_changes_between_members_as_percent_of_their_mean_size": null}}}, {"quantity": "the mean over a film of the change from the perfect film in the mean initial-state shift of the O within 4 Å of the defect at charge +1, in eV", "methods_and_checks": ["Plane-wave PAW DFT in VASP 6.6.1, with the potentials In_d, Ga_d_GW, Zn, O and H, at 450 eV, in a periodic amorphous cell of about 72 metal atoms, made self-consistent at the one k-point (¼, ¼, ¼). Each run begins with a rough one in PBEsol, which in a charged cell gives a BRMIX warning, as it starts from neutral atoms. Every run is a single point at a structure that r²SCAN relaxed in our DFT code, in a cell that a learned potential had quenched. A defect's structure is a minimum from a search about one site. It needn't be the lowest there, nor its charge the stable one. The cell has one defect for about 100 O, and a uniform background cancels any charge. Its O are matched to the perfect film's by the least movement, which also names any vacant site, and a distance from the defect is from the nearest of that site and its H. r²SCAN and LAK are meta-GGAs, and HSE06 is a screened hybrid. A shift is a core electron's binding energy, as XPS sees it, less its element's mean in the perfect cell. An initial-state shift has no hole, and is that of the depth of r²SCAN's 1s level, for the metals too. A shift with the hole comes from the cost in total energy of taking an electron from one atom's O 1s, In 3d, Ga 2p or Zn 2p shell and out of the cell, while the valence electrons relax, without spin, and the atoms and the other core electrons are held. That cost less the 1s level's depth is set against its mean over eight O, or two atoms of that metal, drawn at random from the perfect cell, and the difference is added to the initial-state shift. A defect's cell is aligned with the perfect one on the levels of the half of the atoms that lie furthest from the defect. The atoms described are any hydroxyl's O, the nearest metal to any H on metal and, where electrons are trapped, the nearby metal or pair of metals whose spheres gain most s electrons in r²SCAN. Beside an H, those must also match the metals that hold the electrons in our DFT code. If that leaves no O or no metal, the most changed one is added, which is that within 4 Å whose 1s level the defect moves most, up or down. In, Ga and Zn count as bonded to O within 2.65, 2.35 and 2.5 Å, and to H within 2.45, 2.2 and 2.25, and H to O within 1.3. An initial-state shift can have the wrong sign beside a defect: in our first 450 or so defects, r²SCAN's hole added 0.4 to 1.0 eV at a hydroxyl, and took 0.3 to 1.0 eV from a metal with trapped electrons, 0.2 ± 0.1 from a hydride's metal and 0.1 ± 0.2 from an O beside a vacancy. Beside a charged defect that was alone, with no free carriers, the shifts would be roughly 0.2 eV higher for each positive charge and lower for each negative one, which can be 100% of them, and that isn't added. The few drawn atoms leave the zero of the shifts with a hole unsure by about 0.04 eV, or 8% of a shift of 0.5 eV. In five defects' cells, a cutoff of 600 eV or four k-points moved r²SCAN's shifts by at most 0.01 eV, or 2% of their mean size. Between gases, such shifts were within about 5% of those of PySCF with all electrons, though each metal had only two or three gases. No larger cell was tried, and no second code has repeated a film. Against hydroxyls' measured O 1s shifts in eight crystalline hydroxides and oxyhydroxides, r²SCAN's were 14% (0.16 eV) off on average, mostly too small, which passes our bar of 25%. LAK's and HSE06's were 12% off. In amorphous InGaZnO₄, ZnGa₂O₄ and ZnAl₂O₄, seven separations of O 1s from a metal's line, less the same in that metal's own oxide, were 92% (0.23 eV) off in r²SCAN, which misses that bar, though the sources themselves scatter by 0.1 to 0.3 eV. The shifts of metal–metal bonds in GaSe and InSe had the right sign and were 33% too small, but are too few for a test. No shift at a vacancy or a hydride was checked. Sites with no such form, which can be most of them, give no value. Two sites that lead to one form count once, and a quantity is over those that have it in all its methods. The methods share their atoms, so they can agree on a difference that is only the sample's scatter."], "members": [{"member": "In:Ga:Zn = 3:1:0, cooled at 10 K/ps", "note": "Over 24 values, with a standard error of about 0.01. In 1, the form lies over another that a wider search found at its site. In 3, the form leaves a lasting rearrangement of the film. In 1, the form relaxes to another structure in HSE06.", "r²SCAN": 0.1}, {"member": "In:Ga:Zn = 3:1:1, cooled at 10 K/ps", "note": "Over 24 values, with a standard error of about 0.02. In 4, the form leaves a lasting rearrangement of the film.", "r²SCAN": 0.09}, {"member": "In:Ga:Zn = 3:1:2, cooled at 10 K/ps", "note": "Over 21 values, with a standard error of about 0.02. In 3, the form leaves a lasting rearrangement of the film. In 1, the form lies over another that a wider search found at its site. In 1, the form relaxes to another structure in HSE06.", "r²SCAN": 0.08}]}, {"quantity": "the mean over a film of the change from the perfect film in the mean initial-state shift of the O within 4 Å of the defect at charge −1 (with two electrons trapped on metals), in eV", "methods_and_checks": ["Plane-wave PAW DFT in VASP 6.6.1, with the potentials In_d, Ga_d_GW, Zn, O and H, at 450 eV, in a periodic amorphous cell of about 72 metal atoms, made self-consistent at the one k-point (¼, ¼, ¼). Each run begins with a rough one in PBEsol, which in a charged cell gives a BRMIX warning, as it starts from neutral atoms. Every run is a single point at a structure that r²SCAN relaxed in our DFT code, in a cell that a learned potential had quenched. A defect's structure is a minimum from a search about one site. It needn't be the lowest there, nor its charge the stable one. The cell has one defect for about 100 O, and a uniform background cancels any charge. Its O are matched to the perfect film's by the least movement, which also names any vacant site, and a distance from the defect is from the nearest of that site and its H. r²SCAN and LAK are meta-GGAs, and HSE06 is a screened hybrid. A shift is a core electron's binding energy, as XPS sees it, less its element's mean in the perfect cell. An initial-state shift has no hole, and is that of the depth of r²SCAN's 1s level, for the metals too. A shift with the hole comes from the cost in total energy of taking an electron from one atom's O 1s, In 3d, Ga 2p or Zn 2p shell and out of the cell, while the valence electrons relax, without spin, and the atoms and the other core electrons are held. That cost less the 1s level's depth is set against its mean over eight O, or two atoms of that metal, drawn at random from the perfect cell, and the difference is added to the initial-state shift. A defect's cell is aligned with the perfect one on the levels of the half of the atoms that lie furthest from the defect. The atoms described are any hydroxyl's O, the nearest metal to any H on metal and, where electrons are trapped, the nearby metal or pair of metals whose spheres gain most s electrons in r²SCAN. Beside an H, those must also match the metals that hold the electrons in our DFT code. If that leaves no O or no metal, the most changed one is added, which is that within 4 Å whose 1s level the defect moves most, up or down. In, Ga and Zn count as bonded to O within 2.65, 2.35 and 2.5 Å, and to H within 2.45, 2.2 and 2.25, and H to O within 1.3. An initial-state shift can have the wrong sign beside a defect: in our first 450 or so defects, r²SCAN's hole added 0.4 to 1.0 eV at a hydroxyl, and took 0.3 to 1.0 eV from a metal with trapped electrons, 0.2 ± 0.1 from a hydride's metal and 0.1 ± 0.2 from an O beside a vacancy. Beside a charged defect that was alone, with no free carriers, the shifts would be roughly 0.2 eV higher for each positive charge and lower for each negative one, which can be 100% of them, and that isn't added. The few drawn atoms leave the zero of the shifts with a hole unsure by about 0.04 eV, or 8% of a shift of 0.5 eV. In five defects' cells, a cutoff of 600 eV or four k-points moved r²SCAN's shifts by at most 0.01 eV, or 2% of their mean size. Between gases, such shifts were within about 5% of those of PySCF with all electrons, though each metal had only two or three gases. No larger cell was tried, and no second code has repeated a film. Against hydroxyls' measured O 1s shifts in eight crystalline hydroxides and oxyhydroxides, r²SCAN's were 14% (0.16 eV) off on average, mostly too small, which passes our bar of 25%. LAK's and HSE06's were 12% off. In amorphous InGaZnO₄, ZnGa₂O₄ and ZnAl₂O₄, seven separations of O 1s from a metal's line, less the same in that metal's own oxide, were 92% (0.23 eV) off in r²SCAN, which misses that bar, though the sources themselves scatter by 0.1 to 0.3 eV. The shifts of metal–metal bonds in GaSe and InSe had the right sign and were 33% too small, but are too few for a test. No shift at a vacancy or a hydride was checked. Sites with no such form, which can be most of them, give no value. Two sites that lead to one form count once, and a quantity is over those that have it in all its methods. The methods share their atoms, so they can agree on a difference that is only the sample's scatter."], "members": [{"member": "In:Ga:Zn = 3:1:0, cooled at 10 K/ps", "note": "Over 18 values, with a standard error of about 0.03. In 15, the form is shallow in r²SCAN, and may ionise in a larger cell. In 3, the form leaves a lasting rearrangement of the film. In 18, the form is of a sort that in HSE06 is almost never as stable as charge +1, except in Ga-rich films with no In. In 6, the form lies over another that a wider search found at its site. In 2, the form relaxes to another structure in HSE06.", "r²SCAN": -0.06}, {"member": "In:Ga:Zn = 3:1:1, cooled at 10 K/ps", "note": "Over 30 values, with a standard error of about 0.01. In 23, the form is shallow in r²SCAN, and may ionise in a larger cell. In 30, the form is of a sort that in HSE06 is almost never as stable as charge +1, except in Ga-rich films with no In. In 17, the form lies over another that a wider search found at its site. In 4, the form leaves a lasting rearrangement of the film. In 1, the form relaxes to another structure in HSE06.", "r²SCAN": -0.06}, {"member": "In:Ga:Zn = 3:1:2, cooled at 10 K/ps", "note": "Over 22 values, with a standard error of about 0.02. In 16, the form is shallow in r²SCAN, and may ionise in a larger cell. In 15, the form lies over another that a wider search found at its site. In 22, the form is of a sort that in HSE06 is almost never as stable as charge +1, except in Ga-rich films with no In. In 2, the form leaves a lasting rearrangement of the film. In 2, the form relaxes to another structure in HSE06.", "r²SCAN": -0.06}]}, {"quantity": "the mean over a film of the change from the perfect film in the number of the cell's O with an initial-state shift of over +0.8 eV at charge +1", "methods_and_checks": ["Plane-wave PAW DFT in VASP 6.6.1, with the potentials In_d, Ga_d_GW, Zn, O and H, at 450 eV, in a periodic amorphous cell of about 72 metal atoms, made self-consistent at the one k-point (¼, ¼, ¼). Each run begins with a rough one in PBEsol, which in a charged cell gives a BRMIX warning, as it starts from neutral atoms. Every run is a single point at a structure that r²SCAN relaxed in our DFT code, in a cell that a learned potential had quenched. A defect's structure is a minimum from a search about one site. It needn't be the lowest there, nor its charge the stable one. The cell has one defect for about 100 O, and a uniform background cancels any charge. Its O are matched to the perfect film's by the least movement, which also names any vacant site, and a distance from the defect is from the nearest of that site and its H. r²SCAN and LAK are meta-GGAs, and HSE06 is a screened hybrid. A shift is a core electron's binding energy, as XPS sees it, less its element's mean in the perfect cell. An initial-state shift has no hole, and is that of the depth of r²SCAN's 1s level, for the metals too. A shift with the hole comes from the cost in total energy of taking an electron from one atom's O 1s, In 3d, Ga 2p or Zn 2p shell and out of the cell, while the valence electrons relax, without spin, and the atoms and the other core electrons are held. That cost less the 1s level's depth is set against its mean over eight O, or two atoms of that metal, drawn at random from the perfect cell, and the difference is added to the initial-state shift. A defect's cell is aligned with the perfect one on the levels of the half of the atoms that lie furthest from the defect. The atoms described are any hydroxyl's O, the nearest metal to any H on metal and, where electrons are trapped, the nearby metal or pair of metals whose spheres gain most s electrons in r²SCAN. Beside an H, those must also match the metals that hold the electrons in our DFT code. If that leaves no O or no metal, the most changed one is added, which is that within 4 Å whose 1s level the defect moves most, up or down. In, Ga and Zn count as bonded to O within 2.65, 2.35 and 2.5 Å, and to H within 2.45, 2.2 and 2.25, and H to O within 1.3. An initial-state shift can have the wrong sign beside a defect: in our first 450 or so defects, r²SCAN's hole added 0.4 to 1.0 eV at a hydroxyl, and took 0.3 to 1.0 eV from a metal with trapped electrons, 0.2 ± 0.1 from a hydride's metal and 0.1 ± 0.2 from an O beside a vacancy. Beside a charged defect that was alone, with no free carriers, the shifts would be roughly 0.2 eV higher for each positive charge and lower for each negative one, which can be 100% of them, and that isn't added. The few drawn atoms leave the zero of the shifts with a hole unsure by about 0.04 eV, or 8% of a shift of 0.5 eV. In five defects' cells, a cutoff of 600 eV or four k-points moved r²SCAN's shifts by at most 0.01 eV, or 2% of their mean size. Between gases, such shifts were within about 5% of those of PySCF with all electrons, though each metal had only two or three gases. No larger cell was tried, and no second code has repeated a film. Against hydroxyls' measured O 1s shifts in eight crystalline hydroxides and oxyhydroxides, r²SCAN's were 14% (0.16 eV) off on average, mostly too small, which passes our bar of 25%. LAK's and HSE06's were 12% off. In amorphous InGaZnO₄, ZnGa₂O₄ and ZnAl₂O₄, seven separations of O 1s from a metal's line, less the same in that metal's own oxide, were 92% (0.23 eV) off in r²SCAN, which misses that bar, though the sources themselves scatter by 0.1 to 0.3 eV. The shifts of metal–metal bonds in GaSe and InSe had the right sign and were 33% too small, but are too few for a test. No shift at a vacancy or a hydride was checked. Sites with no such form, which can be most of them, give no value. Two sites that lead to one form count once, and a quantity is over those that have it in all its methods. The methods share their atoms, so they can agree on a difference that is only the sample's scatter."], "members": [{"member": "In:Ga:Zn = 3:1:0, cooled at 10 K/ps", "note": "Over 24 values, with a standard error of about 0.21. In 1, the form lies over another that a wider search found at its site. In 3, the form leaves a lasting rearrangement of the film. In 1, the form relaxes to another structure in HSE06.", "r²SCAN": 0.17}, {"member": "In:Ga:Zn = 3:1:1, cooled at 10 K/ps", "note": "Over 24 values, with a standard error of about 0.23. In 4, the form leaves a lasting rearrangement of the film.", "r²SCAN": 0.25}, {"member": "In:Ga:Zn = 3:1:2, cooled at 10 K/ps", "note": "Over 21 values, with a standard error of about 0.25. In 3, the form leaves a lasting rearrangement of the film. In 1, the form lies over another that a wider search found at its site. In 1, the form relaxes to another structure in HSE06.", "r²SCAN": 0.14}]}, {"quantity": "the mean over a film of the change from the perfect film in the number of the cell's O with an initial-state shift of over +0.8 eV at charge −1 (with two electrons trapped on metals)", "methods_and_checks": ["Plane-wave PAW DFT in VASP 6.6.1, with the potentials In_d, Ga_d_GW, Zn, O and H, at 450 eV, in a periodic amorphous cell of about 72 metal atoms, made self-consistent at the one k-point (¼, ¼, ¼). Each run begins with a rough one in PBEsol, which in a charged cell gives a BRMIX warning, as it starts from neutral atoms. Every run is a single point at a structure that r²SCAN relaxed in our DFT code, in a cell that a learned potential had quenched. A defect's structure is a minimum from a search about one site. It needn't be the lowest there, nor its charge the stable one. The cell has one defect for about 100 O, and a uniform background cancels any charge. Its O are matched to the perfect film's by the least movement, which also names any vacant site, and a distance from the defect is from the nearest of that site and its H. r²SCAN and LAK are meta-GGAs, and HSE06 is a screened hybrid. A shift is a core electron's binding energy, as XPS sees it, less its element's mean in the perfect cell. An initial-state shift has no hole, and is that of the depth of r²SCAN's 1s level, for the metals too. A shift with the hole comes from the cost in total energy of taking an electron from one atom's O 1s, In 3d, Ga 2p or Zn 2p shell and out of the cell, while the valence electrons relax, without spin, and the atoms and the other core electrons are held. That cost less the 1s level's depth is set against its mean over eight O, or two atoms of that metal, drawn at random from the perfect cell, and the difference is added to the initial-state shift. A defect's cell is aligned with the perfect one on the levels of the half of the atoms that lie furthest from the defect. The atoms described are any hydroxyl's O, the nearest metal to any H on metal and, where electrons are trapped, the nearby metal or pair of metals whose spheres gain most s electrons in r²SCAN. Beside an H, those must also match the metals that hold the electrons in our DFT code. If that leaves no O or no metal, the most changed one is added, which is that within 4 Å whose 1s level the defect moves most, up or down. In, Ga and Zn count as bonded to O within 2.65, 2.35 and 2.5 Å, and to H within 2.45, 2.2 and 2.25, and H to O within 1.3. An initial-state shift can have the wrong sign beside a defect: in our first 450 or so defects, r²SCAN's hole added 0.4 to 1.0 eV at a hydroxyl, and took 0.3 to 1.0 eV from a metal with trapped electrons, 0.2 ± 0.1 from a hydride's metal and 0.1 ± 0.2 from an O beside a vacancy. Beside a charged defect that was alone, with no free carriers, the shifts would be roughly 0.2 eV higher for each positive charge and lower for each negative one, which can be 100% of them, and that isn't added. The few drawn atoms leave the zero of the shifts with a hole unsure by about 0.04 eV, or 8% of a shift of 0.5 eV. In five defects' cells, a cutoff of 600 eV or four k-points moved r²SCAN's shifts by at most 0.01 eV, or 2% of their mean size. Between gases, such shifts were within about 5% of those of PySCF with all electrons, though each metal had only two or three gases. No larger cell was tried, and no second code has repeated a film. Against hydroxyls' measured O 1s shifts in eight crystalline hydroxides and oxyhydroxides, r²SCAN's were 14% (0.16 eV) off on average, mostly too small, which passes our bar of 25%. LAK's and HSE06's were 12% off. In amorphous InGaZnO₄, ZnGa₂O₄ and ZnAl₂O₄, seven separations of O 1s from a metal's line, less the same in that metal's own oxide, were 92% (0.23 eV) off in r²SCAN, which misses that bar, though the sources themselves scatter by 0.1 to 0.3 eV. The shifts of metal–metal bonds in GaSe and InSe had the right sign and were 33% too small, but are too few for a test. No shift at a vacancy or a hydride was checked. Sites with no such form, which can be most of them, give no value. Two sites that lead to one form count once, and a quantity is over those that have it in all its methods. The methods share their atoms, so they can agree on a difference that is only the sample's scatter."], "members": [{"member": "In:Ga:Zn = 3:1:0, cooled at 10 K/ps", "note": "Over 18 values, with a standard error of about 0.19. In 15, the form is shallow in r²SCAN, and may ionise in a larger cell. In 3, the form leaves a lasting rearrangement of the film. In 18, the form is of a sort that in HSE06 is almost never as stable as charge +1, except in Ga-rich films with no In. In 6, the form lies over another that a wider search found at its site. In 2, the form relaxes to another structure in HSE06.", "r²SCAN": -0.22}, {"member": "In:Ga:Zn = 3:1:1, cooled at 10 K/ps", "note": "Over 30 values, with a standard error of about 0.14. In 23, the form is shallow in r²SCAN, and may ionise in a larger cell. In 30, the form is of a sort that in HSE06 is almost never as stable as charge +1, except in Ga-rich films with no In. In 17, the form lies over another that a wider search found at its site. In 4, the form leaves a lasting rearrangement of the film. In 1, the form relaxes to another structure in HSE06.", "r²SCAN": -0.17}, {"member": "In:Ga:Zn = 3:1:2, cooled at 10 K/ps", "note": "Over 22 values, with a standard error of about 0.14. In 16, the form is shallow in r²SCAN, and may ionise in a larger cell. In 15, the form lies over another that a wider search found at its site. In 22, the form is of a sort that in HSE06 is almost never as stable as charge +1, except in Ga-rich films with no In. In 2, the form leaves a lasting rearrangement of the film. In 2, the form relaxes to another structure in HSE06.", "r²SCAN": -0.09}]}, {"quantity": "the mean over a film of the Zn 2p shift of the nearest metal to an H on metal at charge +1, with the hole, in eV", "methods_and_checks": ["Plane-wave PAW DFT in VASP 6.6.1, with the potentials In_d, Ga_d_GW, Zn, O and H, at 450 eV, in a periodic amorphous cell of about 72 metal atoms, made self-consistent at the one k-point (¼, ¼, ¼). Each run begins with a rough one in PBEsol, which in a charged cell gives a BRMIX warning, as it starts from neutral atoms. Every run is a single point at a structure that r²SCAN relaxed in our DFT code, in a cell that a learned potential had quenched. A defect's structure is a minimum from a search about one site. It needn't be the lowest there, nor its charge the stable one. The cell has one defect for about 100 O, and a uniform background cancels any charge. Its O are matched to the perfect film's by the least movement, which also names any vacant site, and a distance from the defect is from the nearest of that site and its H. r²SCAN and LAK are meta-GGAs, and HSE06 is a screened hybrid. A shift is a core electron's binding energy, as XPS sees it, less its element's mean in the perfect cell. An initial-state shift has no hole, and is that of the depth of r²SCAN's 1s level, for the metals too. A shift with the hole comes from the cost in total energy of taking an electron from one atom's O 1s, In 3d, Ga 2p or Zn 2p shell and out of the cell, while the valence electrons relax, without spin, and the atoms and the other core electrons are held. That cost less the 1s level's depth is set against its mean over eight O, or two atoms of that metal, drawn at random from the perfect cell, and the difference is added to the initial-state shift. A defect's cell is aligned with the perfect one on the levels of the half of the atoms that lie furthest from the defect. The atoms described are any hydroxyl's O, the nearest metal to any H on metal and, where electrons are trapped, the nearby metal or pair of metals whose spheres gain most s electrons in r²SCAN. Beside an H, those must also match the metals that hold the electrons in our DFT code. If that leaves no O or no metal, the most changed one is added, which is that within 4 Å whose 1s level the defect moves most, up or down. In, Ga and Zn count as bonded to O within 2.65, 2.35 and 2.5 Å, and to H within 2.45, 2.2 and 2.25, and H to O within 1.3. An initial-state shift can have the wrong sign beside a defect: in our first 450 or so defects, r²SCAN's hole added 0.4 to 1.0 eV at a hydroxyl, and took 0.3 to 1.0 eV from a metal with trapped electrons, 0.2 ± 0.1 from a hydride's metal and 0.1 ± 0.2 from an O beside a vacancy. Beside a charged defect that was alone, with no free carriers, the shifts would be roughly 0.2 eV higher for each positive charge and lower for each negative one, which can be 100% of them, and that isn't added. The few drawn atoms leave the zero of the shifts with a hole unsure by about 0.04 eV, or 8% of a shift of 0.5 eV. In five defects' cells, a cutoff of 600 eV or four k-points moved r²SCAN's shifts by at most 0.01 eV, or 2% of their mean size. Between gases, such shifts were within about 5% of those of PySCF with all electrons, though each metal had only two or three gases. No larger cell was tried, and no second code has repeated a film. Against hydroxyls' measured O 1s shifts in eight crystalline hydroxides and oxyhydroxides, r²SCAN's were 14% (0.16 eV) off on average, mostly too small, which passes our bar of 25%. LAK's and HSE06's were 12% off. In amorphous InGaZnO₄, ZnGa₂O₄ and ZnAl₂O₄, seven separations of O 1s from a metal's line, less the same in that metal's own oxide, were 92% (0.23 eV) off in r²SCAN, which misses that bar, though the sources themselves scatter by 0.1 to 0.3 eV. The shifts of metal–metal bonds in GaSe and InSe had the right sign and were 33% too small, but are too few for a test. No shift at a vacancy or a hydride was checked. Sites with no such form, which can be most of them, give no value. Two sites that lead to one form count once, and a quantity is over those that have it in all its methods. The methods share their atoms, so they can agree on a difference that is only the sample's scatter."], "members": [{"member": "In:Ga:Zn = 3:1:1, cooled at 10 K/ps", "note": "Over 6 values, with a standard error of about 0.10.", "r²SCAN": 0.31, "LAK": 0.29, "HSE06": 0.3}, {"member": "In:Ga:Zn = 3:1:2, cooled at 10 K/ps", "note": "Over 9 values, with a standard error of about 0.06. In 1, the form leaves a lasting rearrangement of the film.", "r²SCAN": 0.3, "LAK": 0.31, "HSE06": 0.3}], "agreement": {"margin": 0.14, "all methods": {"on_each_member's_sign": {"agree": 2, "disagree": 0}, "on_each_pair's_order": {"agree": 0, "disagree": 0, "too_close_to_tell": 1}}, "LAK against r²SCAN": {"on_each_member's_sign": {"agree": 2, "disagree": 0}, "on_each_pair's_order": {"agree": 0, "disagree": 0, "too_close_to_tell": 1}, "mean_difference": -0.005, "mean_absolute_difference_as_percent_of_the_mean_size": 4.9, "mean_absolute_difference_in_changes_between_members_as_percent_of_their_mean_size": null}, "HSE06 against r²SCAN": {"on_each_member's_sign": {"agree": 2, "disagree": 0}, "on_each_pair's_order": {"agree": 0, "disagree": 0, "too_close_to_tell": 1}, "mean_difference": -0.005, "mean_absolute_difference_as_percent_of_the_mean_size": 1.6, "mean_absolute_difference_in_changes_between_members_as_percent_of_their_mean_size": null}}}, {"quantity": "the mean over a film of the Zn 2p shift of the nearest metal to an H on metal at charge −1 (with two electrons trapped on metals), with the hole, in eV", "methods_and_checks": ["Plane-wave PAW DFT in VASP 6.6.1, with the potentials In_d, Ga_d_GW, Zn, O and H, at 450 eV, in a periodic amorphous cell of about 72 metal atoms, made self-consistent at the one k-point (¼, ¼, ¼). Each run begins with a rough one in PBEsol, which in a charged cell gives a BRMIX warning, as it starts from neutral atoms. Every run is a single point at a structure that r²SCAN relaxed in our DFT code, in a cell that a learned potential had quenched. A defect's structure is a minimum from a search about one site. It needn't be the lowest there, nor its charge the stable one. The cell has one defect for about 100 O, and a uniform background cancels any charge. Its O are matched to the perfect film's by the least movement, which also names any vacant site, and a distance from the defect is from the nearest of that site and its H. r²SCAN and LAK are meta-GGAs, and HSE06 is a screened hybrid. A shift is a core electron's binding energy, as XPS sees it, less its element's mean in the perfect cell. An initial-state shift has no hole, and is that of the depth of r²SCAN's 1s level, for the metals too. A shift with the hole comes from the cost in total energy of taking an electron from one atom's O 1s, In 3d, Ga 2p or Zn 2p shell and out of the cell, while the valence electrons relax, without spin, and the atoms and the other core electrons are held. That cost less the 1s level's depth is set against its mean over eight O, or two atoms of that metal, drawn at random from the perfect cell, and the difference is added to the initial-state shift. A defect's cell is aligned with the perfect one on the levels of the half of the atoms that lie furthest from the defect. The atoms described are any hydroxyl's O, the nearest metal to any H on metal and, where electrons are trapped, the nearby metal or pair of metals whose spheres gain most s electrons in r²SCAN. Beside an H, those must also match the metals that hold the electrons in our DFT code. If that leaves no O or no metal, the most changed one is added, which is that within 4 Å whose 1s level the defect moves most, up or down. In, Ga and Zn count as bonded to O within 2.65, 2.35 and 2.5 Å, and to H within 2.45, 2.2 and 2.25, and H to O within 1.3. An initial-state shift can have the wrong sign beside a defect: in our first 450 or so defects, r²SCAN's hole added 0.4 to 1.0 eV at a hydroxyl, and took 0.3 to 1.0 eV from a metal with trapped electrons, 0.2 ± 0.1 from a hydride's metal and 0.1 ± 0.2 from an O beside a vacancy. Beside a charged defect that was alone, with no free carriers, the shifts would be roughly 0.2 eV higher for each positive charge and lower for each negative one, which can be 100% of them, and that isn't added. The few drawn atoms leave the zero of the shifts with a hole unsure by about 0.04 eV, or 8% of a shift of 0.5 eV. In five defects' cells, a cutoff of 600 eV or four k-points moved r²SCAN's shifts by at most 0.01 eV, or 2% of their mean size. Between gases, such shifts were within about 5% of those of PySCF with all electrons, though each metal had only two or three gases. No larger cell was tried, and no second code has repeated a film. Against hydroxyls' measured O 1s shifts in eight crystalline hydroxides and oxyhydroxides, r²SCAN's were 14% (0.16 eV) off on average, mostly too small, which passes our bar of 25%. LAK's and HSE06's were 12% off. In amorphous InGaZnO₄, ZnGa₂O₄ and ZnAl₂O₄, seven separations of O 1s from a metal's line, less the same in that metal's own oxide, were 92% (0.23 eV) off in r²SCAN, which misses that bar, though the sources themselves scatter by 0.1 to 0.3 eV. The shifts of metal–metal bonds in GaSe and InSe had the right sign and were 33% too small, but are too few for a test. No shift at a vacancy or a hydride was checked. Sites with no such form, which can be most of them, give no value. Two sites that lead to one form count once, and a quantity is over those that have it in all its methods. The methods share their atoms, so they can agree on a difference that is only the sample's scatter."], "members": [{"member": "In:Ga:Zn = 3:1:1, cooled at 10 K/ps", "note": "Over 14 values, with a standard error of about 0.08. In 14, the form is of a sort that in HSE06 is almost never as stable as charge +1, except in Ga-rich films with no In. In 11, the form is shallow in r²SCAN, and may ionise in a larger cell. In 7, the form lies over another that a wider search found at its site. In 2, the form leaves a lasting rearrangement of the film. In 1, the form relaxes to another structure in HSE06.", "r²SCAN": 0.02, "LAK": -0.02, "HSE06": -0.02}, {"member": "In:Ga:Zn = 3:1:2, cooled at 10 K/ps", "note": "Over 9 values, with a standard error of about 0.09. In 6, the form is shallow in r²SCAN, and may ionise in a larger cell. In 8, the form lies over another that a wider search found at its site. In 9, the form is of a sort that in HSE06 is almost never as stable as charge +1, except in Ga-rich films with no In.", "r²SCAN": 0.15, "LAK": 0.14, "HSE06": 0.12}], "agreement": {"margin": 0.13, "all methods": {"on_each_member's_sign": {"agree": 0, "disagree": 0, "too_close_to_tell": 2}, "on_each_pair's_order": {"agree": 0, "disagree": 0, "too_close_to_tell": 1}}, "LAK against r²SCAN": {"on_each_member's_sign": {"agree": 1, "disagree": 0, "too_close_to_tell": 1}, "on_each_pair's_order": {"agree": 0, "disagree": 0, "too_close_to_tell": 1}, "mean_difference": -0.025, "mean_absolute_difference_as_percent_of_the_mean_size": null, "mean_absolute_difference_in_changes_between_members_as_percent_of_their_mean_size": null}, "HSE06 against r²SCAN": {"on_each_member's_sign": {"agree": 0, "disagree": 0, "too_close_to_tell": 2}, "on_each_pair's_order": {"agree": 0, "disagree": 0, "too_close_to_tell": 1}, "mean_difference": -0.035, "mean_absolute_difference_as_percent_of_the_mean_size": null, "mean_absolute_difference_in_changes_between_members_as_percent_of_their_mean_size": null}}}]}